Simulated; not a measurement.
{"formula": "SiH3F", "space_group": "P2_1/c", "property": "effective masses", "method": {"name": "r²SCAN+rVV10 without spin–orbit coupling or phonons, as the bare bands' conductivity masses, averaged over each edge's carriers at 300 K", "program": "The DFT code and BoltzTraP2 26.3.1"}, "notes": ["A carrier's mass is the harmonic mean over directions.", "The distance to the next band is the least at one k-point, among the states within 0.1 eV of the edge.", "Coordinates of k are in the reciprocal axes of the conventional cell.", "The remaining notes are on the crystal's structure and ground state.", "In a crystal of molecules, the gap in r²SCAN+rVV10 was typically 35 to 45% narrower than by G₀W₀ in our tests."], "caution": "Some of these results are doubtful; see the notes after them.", "structure": {"cell": {"a": 4.568, "b": 7.35, "c": 8.329, "beta": 117.64}, "sites": [["Si", "4e", 0.1023, 0.2307, 0.4088], ["H", "4e", 0.2242, 0.0797, 0.9434], ["H", "4e", 0.2435, 0.7198, 0.2343], ["H", "4e", 0.3268, 0.1087, 0.3775], ["F", "4e", 0.1026, 0.1629, 0.5943]], "relaxed_in": "r²SCAN+rVV10", "starting_structure": "a calculated one from the Materials Project"}, "values": {"electron_mass_mₑ": 0.82, "electron_masses_by_direction_mₑ": {"at 6° from c": 0.55, "at 6° from the normal to the bc plane": 0.88, "along b": 1.4}, "electron_density_of_states_mass_mₑ": 1.4, "effective_density_of_conduction_states_at_300_K_per_cm3": 4.1e+19, "conduction_bottom_at": "near k = (0.29, 0, −0.03)", "distance_to_the_next_conduction_band_eV": 0.58, "hole_mass_mₑ": 4.9, "hole_masses_by_direction_mₑ": {"at 24° from [101]": 3.1, "along b": 5.6, "at 12° from [10−1]": 8.6}, "hole_density_of_states_mass_mₑ": 5.9, "effective_density_of_valence_states_at_300_K_per_cm3": 3.6e+20, "valence_top_at": "Γ", "distance_to_the_next_valence_band_eV": 0.0}, "ground_state": {"method": "r²SCAN+rVV10", "program": "dft", "energy_above_hull_meV_per_atom": 32, "magnetic_order": "none"}, "notes_on_the_results": {"on_the_method": {"known_error": "We have no test on crystals of molecules or on bands as narrow as its holes', whose masses depend strongly on the functional, and whose real carriers often hop as small polarons."}}, "run_times": {"this_property": ["r²SCAN+rVV10 single point with band energies, 5 runs (20 atoms, 45 k-points): from 6 s (bands at 70 k-points) to 11 s (bands at 320 k-points) on 16 vCPUs (AMD EPYC), summing to 44 s.", "BoltzTraP2, band interpolation and Boltzmann transport (20 atoms, 5 bands, 579 irreducible k-points): 6 s on 4 vCPUs (AMD EPYC).", "Together these used 12 vCPU-minutes."]}}